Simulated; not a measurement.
{"formula": "CaLa2Zn2", "space_group": "Cmcm", "property": "electric field gradients and quadrupole couplings", "method": {"name": "r²SCAN", "program": "dft", "known_error": "In our tests on 74 crystals, 83 quadrupole couplings of various elements lay typically 10% from the measured ones, and within 25% four times in five, though small ones can be far off."}, "notes": ["The gradients are for atoms at rest. Vzz is the tensor's principal value of largest size. A coupling is the size of eQVzz/h, for the isotope's tabulated quadrupole moment Q (Stone, IAEA, INDC(NDS)-0833, 2021). A site's number counts its element's sites in the structure's order."], "caution": "Some of these results are doubtful; see the notes after them.", "values": {"sites": {"Ca": {"Vzz_1e21_V_per_m2": 1.17, "asymmetry": 0.26, "isotope": "43Ca", "quadrupole_coupling_size_MHz": 1.15, "highest_NQR_line_MHz": 0.245}, "La1": {"Vzz_1e21_V_per_m2": -15.0, "asymmetry": 0.75, "Vzz_axis": "along b", "isotope": "139La", "quadrupole_coupling_size_MHz": 74.7, "highest_NQR_line_MHz": 15.0}, "La2": {"Vzz_1e21_V_per_m2": 2.23, "asymmetry": 0.11, "Vzz_axis": "along a", "isotope": "139La", "quadrupole_coupling_size_MHz": 11.1, "highest_NQR_line_MHz": 2.38}, "Zn1": {"Vzz_1e21_V_per_m2": -1.31, "asymmetry": 0.28, "isotope": "67Zn", "quadrupole_coupling_size_MHz": 3.87, "highest_NQR_line_MHz": 1.14}, "Zn2": {"Vzz_1e21_V_per_m2": 0.17, "asymmetry": 0.57, "isotope": "67Zn", "quadrupole_coupling_size_MHz": 0.491, "highest_NQR_line_MHz": 0.139}}}, "structure": {"cell": {"a": 3.688, "b": 28.475, "c": 5.353}, "sites": [["Ca", "4c", 0, 0.14, 0.25], ["La", "4c", 0, 0.7714, 0.25], ["La", "4c", 0, 0.954, 0.25], ["Zn", "4c", 0, 0.3614, 0.25], ["Zn", "4c", 0, 0.5487, 0.25]], "relaxed_in": "r²SCAN", "starting_structure": "a calculated one from the Alexandria database"}, "ground_state": {"method": "r²SCAN", "program": "dft", "energy_above_hull_meV_per_atom": 50, "magnetic_order": "none"}, "notes_on_the_results": {"notes": ["At Ca, Zn1 and Zn2, a coarser mesh of k-points may change the gradient by up to a quarter, or by 0.04 × 10²¹ V/m² where it is small."]}, "run_times": {"this_property": ["r²SCAN single point with electric field gradients, 2 runs (10 atoms): 31 s (800 k-points) and 54 s (1,875 k-points) on 16 vCPUs (Intel Xeon)."]}}